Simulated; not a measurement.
{"material": "amorphous Cu₅₅Zr₄₅", "family": "amorphous metals", "design": {"base": "Cu", "second": "Zr", "second_percent": 45, "third": null, "third_percent": 0, "fourth": null, "fourth_percent": 0}, "nominal_atomic_percent": {"Cu": 55.0, "Zr": 45.0}, "method": "One cell of this glass, which learned potentials quenched from the melt and DFT then relaxed. One cell's values scatter about the glass's. So fast a quench leaves more disorder than a real glass has, and the composition may really crystallise or unmix. VASP then calculated the cells in r²SCAN at one k-point, without spin. A cell counts as relaxed if no force is over 0.15 eV/Å. For the moduli, our DFT code relaxed the atoms of this cell further, to a tolerance of 0.01 eV/Å, in r²SCAN at one k-point, at VASP's volume and with spin treated as in VASP. No atom moved by more than 0.05 Å. Our DFT code then relaxed the atoms again under each of six strains, at ±1%. A cell gives no moduli if an atom then moves by over 0.15 Å. One k-point is coarse for a metal, so a finer mesh could move the moduli either way. The moduli are Voigt's averages, an upper bound. Neighbours are counted within the mean of their solid-angle shells, and their means are over the atoms. The mean bond length averages each kind of bond's median. The formation energy is from the elements' crystals and molecules, whose runs had their own cutoff and k-meshes, with no correction.", "check_against_measurements": {"summary": "Against measurements on amorphous metals, this method's mean error, and its root-mean-square error in a change, were: density 3% high and 9% (31 cases); Young's modulus 9% low and 17% (58 cases, and 2 with no value). Over amorphous materials of all sorts, they were 1% high and 2% for 50 bond lengths, and 1% high and 13% for 53 coordination numbers. No formation energy or thermal conductivity was compared. Magnetisations were compared almost only for alloys rich in Fe, Co and Ni. The spins start parallel, so a dilute alloy can keep a moment here and really be no ferromagnet, as Co₄₅Y₅₅ did, with 0.12 T. Moduli for which DFT relaxed the atoms under strain, as here, weren't compared with measurements. In those that were, a learned potential proposed how the atoms shift, which relaxes them less fully, and so gives stiffer values. So this record's method is probably further below measured moduli, on average, than that comparison shows.", "properties": {"density": {"bar": "missed, with an error in a change of 9%, against a bar of 5.5% and 80% for predicting no change", "least_change_taken_as_resolved": "10%"}, "Young's modulus": {"bar": "unchecked", "least_change_taken_as_resolved": "22%"}}}, "atoms_in_the_cell": {"Cu": 54, "Zr": 44}, "density_g_per_cm3": 7.501, "youngs_modulus_gpa": 81.491, "mean_coordination": 12.143, "mean_bond_length_angstrom": 2.872, "formation_energy_ev_per_atom": -0.065, "bulk_modulus_gpa": 123.353, "shear_modulus_gpa": 29.316, "failures": [], "structure_from_the_learned_potential": {"cubic_cell_side_angstrom": 11.813, "positions_angstrom": {"Cu": [[9.37, 5.581, 1.317], [2.67, 9.442, 7.551], [8.724, 7.895, 3.076], [2.637, 11.556, 8.847], [0.438, 1.584, 11.751], [8.42, 3.685, 11.136], [11.264, 9.973, 5.162], [7.224, 10.537, 8.935], [7.814, 3.372, 1.778], [4.643, 2.213, 5.381], [0.068, 5.361, 1.196], [0.769, 4.015, 10.886], [9.32, 4.305, 3.435], [4.304, 4.873, 1.928], [2.868, 4.44, 9.133], [8.207, 7.694, 0.65], [4.283, 9.968, 0.491], [0.671, 10.972, 7.254], [6.066, 4.249, 0.238], [10.165, 7.718, 8.412], [6.405, 0.959, 6.874], [6.942, 1.846, 11.793], [0.022, 3.973, 3.355], [7.363, 6.036, 11.014], [3.179, 4.899, 6.79], [0.955, 5.562, 5.544], [4.545, 9.803, 5.881], [5.008, 8.415, 7.847], [9.327, 8.224, 5.672], [10.482, 1.264, 7.398], [1.127, 8.24, 3.892], [7.073, 10.336, 6.501], [1.911, 10.007, 5.299], [7.517, 11.246, 11.532], [10.971, 9.247, 2.953], [10.289, 6.108, 6.661], [0.482, 1.453, 2.546], [5.569, 3.021, 9.927], [5.541, 0.1, 1.348], [4.352, 1.566, 8.243], [8.798, 0.763, 5.615], [2.649, 7.019, 8.344], [3.742, 4.458, 11.376], [1.094, 10.82, 3.153], [5.537, 6.295, 6.822], [8.378, 2.751, 7.102], [4.499, 2.216, 0.223], [9.553, 1.04, 11.376], [2.954, 0.82, 3.798], [9.028, 9.899, 1.375], [4.547, 7.221, 3.093], [1.923, 10.993, 11.042], [5.0, 10.85, 8.035], [10.035, 1.925, 3.582]], "Zr": [[5.101, 2.397, 2.691], [2.07, 3.326, 1.417], [3.492, 8.951, 10.019], [7.624, 7.838, 7.839], [10.664, 3.005, 9.445], [8.846, 10.388, 4.14], [0.377, 8.786, 9.952], [1.398, 2.422, 7.476], [3.712, 9.729, 3.317], [3.256, 7.387, 5.71], [4.657, 7.106, 0.535], [10.684, 3.57, 5.865], [5.673, 3.657, 7.309], [6.506, 8.666, 10.655], [4.964, 4.999, 4.522], [7.914, 5.655, 5.541], [9.392, 9.671, 10.416], [10.856, 7.841, 0.833], [8.29, 4.851, 8.637], [2.202, 3.244, 4.689], [9.653, 10.49, 7.369], [8.097, 0.71, 2.121], [0.511, 5.401, 8.27], [1.874, 6.363, 11.145], [2.744, 0.29, 1.302], [0.118, 0.712, 5.096], [6.515, 9.511, 1.973], [5.101, 6.04, 9.47], [11.317, 11.109, 0.916], [7.389, 2.804, 4.591], [11.65, 0.087, 9.559], [7.972, 1.247, 9.2], [10.229, 6.064, 10.537], [10.473, 3.099, 1.127], [5.1, 0.09, 10.472], [7.002, 5.869, 2.408], [3.182, 0.188, 6.324], [2.559, 2.068, 10.236], [6.404, 8.229, 4.762], [0.342, 8.187, 6.734], [10.81, 6.462, 3.909], [2.104, 6.04, 2.852], [1.851, 8.816, 1.122], [5.983, 11.637, 4.328]]}}, "structure_relaxed_by_dft": {"cubic_cell_side_angstrom": 11.812, "positions_angstrom": {"Cu": [[9.31, 5.505, 1.161], [2.717, 9.432, 7.561], [8.702, 7.926, 3.078], [2.657, 11.519, 8.889], [0.456, 1.582, 11.783], [8.435, 3.66, 11.11], [11.332, 9.916, 5.145], [7.289, 10.573, 8.921], [7.787, 3.365, 1.707], [4.683, 2.129, 5.221], [0.032, 5.363, 1.17], [0.804, 4.03, 10.885], [9.317, 4.297, 3.359], [4.301, 4.848, 1.885], [2.893, 4.394, 9.098], [8.178, 7.675, 0.668], [4.311, 9.914, 0.518], [0.749, 10.919, 7.32], [6.034, 4.263, 0.221], [10.171, 7.816, 8.476], [6.411, 0.967, 6.838], [6.908, 1.842, 11.755], [0.045, 3.994, 3.37], [7.372, 5.992, 11.021], [3.093, 5.018, 6.812], [0.901, 5.697, 5.445], [4.585, 9.784, 5.884], [5.029, 8.392, 7.85], [9.327, 8.241, 5.666], [10.334, 1.407, 7.435], [1.127, 8.152, 4.003], [7.177, 10.374, 6.476], [1.962, 10.02, 5.322], [7.548, 11.256, 11.547], [11.032, 9.194, 2.941], [10.167, 6.129, 6.775], [0.528, 1.472, 2.632], [5.592, 3.093, 9.9], [5.54, 0.064, 1.408], [4.465, 1.431, 8.385], [8.777, 0.77, 5.616], [2.603, 7.051, 8.362], [3.682, 4.467, 11.363], [1.092, 10.809, 3.202], [5.57, 6.273, 6.805], [8.265, 2.821, 7.023], [4.5, 2.209, 0.173], [9.554, 1.09, 11.391], [2.822, 0.83, 3.85], [9.048, 9.87, 1.386], [4.569, 7.218, 3.043], [1.876, 10.987, 11.064], [5.062, 10.799, 8.051], [10.056, 1.906, 3.605]], "Zr": [[5.106, 2.342, 2.654], [2.094, 3.306, 1.469], [3.503, 8.97, 10.039], [7.645, 7.85, 7.772], [10.634, 3.081, 9.496], [8.922, 10.423, 4.14], [0.366, 8.858, 9.991], [1.349, 2.336, 7.518], [3.684, 9.673, 3.309], [3.271, 7.394, 5.679], [4.642, 7.087, 0.483], [10.643, 3.612, 5.86], [5.44, 3.587, 7.225], [6.605, 8.628, 10.599], [4.918, 4.994, 4.473], [7.852, 5.574, 5.508], [9.463, 9.828, 10.449], [10.819, 7.814, 0.82], [8.171, 4.837, 8.597], [2.212, 3.31, 4.826], [9.735, 10.528, 7.376], [8.141, 0.738, 2.074], [0.538, 5.318, 8.192], [1.84, 6.429, 11.1], [2.748, 0.251, 1.317], [0.078, 0.679, 5.189], [6.505, 9.492, 1.956], [5.098, 6.029, 9.433], [11.305, 11.188, 0.994], [7.375, 2.819, 4.51], [11.622, 0.165, 9.558], [7.967, 1.319, 9.196], [10.26, 6.044, 10.469], [10.528, 3.078, 1.157], [5.143, 11.811, 10.55], [6.992, 5.864, 2.382], [3.269, 0.216, 6.367], [2.544, 2.062, 10.241], [6.443, 8.205, 4.743], [0.362, 8.176, 6.821], [10.714, 6.446, 3.932], [2.08, 6.033, 2.795], [1.827, 8.802, 1.169], [6.021, 11.61, 4.32]]}}, "run_times": ["tight r²SCAN relaxation in our DFT code, 6 runs (98 to 102 atoms): 34 to 118 s each on 16 vCPUs (AMD EPYC, Intel Xeon).", "r²SCAN relaxations in our DFT code at a strain of each sign, 31 runs (98 to 102 atoms): 68 to 244 s each on 16 vCPUs (AMD EPYC, Intel Xeon)."]}